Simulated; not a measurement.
{"material": "amorphous SiO₂/largely crystalline HfO₂ with an oxide layer of Na", "family": "dipole layers between amorphous silica and largely crystalline hafnia", "design": {"dopant": "Na", "codopant": null, "share": 50}, "added_cations_1e14_per_cm2": {"Na": 7.26}, "method": "Learned potentials made this structure. NEP89 quenched the two films, and PET-MAD relaxed them, and then, with every mass set to 25 u, melted the middle of the stack at 5000 K, held it at 3200 K for 4.5 ps, cooled it to 1400 K in 9 ps and then to 100 K, and relaxed it. r²SCAN at 500 eV (PAW, Γ point, dipole correction) then relaxed it for up to 12 steps, towards 0.12 eV/Å. Atoms tagged 0 stayed where the potentials put them, and those tagged 2 moved as one body. The undoped stacks' and crystalline oxides' values were calculated beforehand in the DFT code, with the same PAW files. A threshold shift is the vacuum step of a blank, which is the same stack with a layer of HfO₂, less this stack's.", "check_against_measurements": "This method missed its check: for six elements, differences between mean shifts were 0.32 V off, where 0.25 was allowed and predicting no change gives 0.44. That supports a large change's direction, and not its size. The other quantities are unchecked. No measured shift was compared for Na.", "limits": "There is no silicon channel, gate metal or fixed charge, and the layer was put at the interface by hand. The potentials have no explicit long-range electrostatics. PET-MAD's energies favour large dipoles more than r²SCAN's do, so it probably exaggerates differences between layers. The slab's free faces can set its gap. The melt's height is fixed by an assumed volume for each oxide, which the added thickness mostly repeats.", "note": "This is one small glass. Its step scatters from glass to glass by 0.6 to 1.2 V, depending on the layer, so only the mean of many is a prediction. A state's shares are as the DFT code divides it among the atoms, and another division would give other shares.", "zero_of_the_shifts": "The blank only adds HfO₂ to HfO₂, which should shift nothing, yet its vacuum step lies 0.26 ± 0.05 V from that of the stack with no layer, for an unknown cause. So the zero of these shifts is unsure by about that much, and those from the blank were mostly more negative than the measured ones.", "threshold_shift_of_all_cells_V": {"mean": -1.595, "standard_error": 0.097, "cells": 127, "mean_from_the_stack_with_no_layer": -1.33}, "r2SCAN": {"vacuum_step_hafnia_less_silica_eV": -0.232, "slab_gap_eV": 4.129, "highest_filled_state_shares": {"O": 0.95, "Si": 0.0, "Hf": 0.05, "Na": 0.01}, "lowest_empty_state_shares": {"O": 0.66, "Si": 0.18, "Hf": 0.03, "Na": 0.13}, "threshold_shift_V": -1.712, "largest_force_left_eV_per_angstrom": 0.053, "dopants": {"Na": {"effective_coordination_number": 4.81, "oxygen_bond_angstrom": 2.43, "share_of_its_oxygens_on_Si": 0.59, "share_of_its_oxygens_on_Hf": 0.62}}, "Si_O_Si_bridges": 43, "oxygens_on_one_Si": 10, "O_O_bonds": 0}, "structure_from_the_learned_potentials": {"cell_angstrom": [10.5, 10.5, 28.0], "elements": "O O O O O Si Si O Si Si Si Si O O O O O O Si O O O Si O Si Si O Si Si O O O O O O Si O O O O Si O O O O Si Si Si O O O Si Si Si O O O O O O O Si O O O Si O O Si Si O O Hf Hf O Hf Hf O Hf O O O O O Hf O O O O Hf O O Hf Hf Hf Hf Hf O Hf O O Hf Hf O O O O O O O O Hf O O Hf O Hf O O O O O Hf O O Hf O O O O O Hf O O O O Hf O Hf O O O Hf O Na Na Na Na O Na O Na Na O O Na", "tags": "111000101010110100111100010011000101110011101011010100111101110001110000212121122211121111122121111122212111222222222221211111122122211121121222111111111111", "positions_angstrom": [[9.889, 9.866, 10.268], [7.564, 0.415, 10.066], [0.042, 7.081, 13.416], [3.056, 2.138, 5.256], [9.836, 2.84, 7.548], [6.588, 8.017, 8.505], [7.921, 6.968, 10.824], [6.633, 6.939, 7.301], [2.633, 8.203, 9.288], [5.746, 5.693, 6.813], [5.593, 2.854, 11.462], [9.728, 3.36, 5.994], [8.714, 7.997, 11.753], [4.779, 1.755, 12.353], [7.892, 8.933, 8.351], [1.409, 0.502, 11.876], [4.562, 0.267, 6.423], [6.863, 2.815, 7.489], [5.955, 5.651, 12.642], [9.432, 1.463, 11.719], [7.186, 2.538, 11.646], [6.58, 7.565, 10.067], [1.737, 2.535, 6.089], [1.404, 1.349, 7.166], [3.181, 6.99, 6.669], [0.082, 6.578, 9.679], [0.522, 5.616, 8.498], [4.098, 9.515, 7.29], [9.265, 8.12, 13.305], [3.226, 8.264, 13.569], [2.936, 9.624, 8.441], [5.341, 8.984, 8.179], [10.031, 4.957, 6.119], [9.615, 9.6, 13.799], [1.696, 6.51, 6.267], [0.185, 0.661, 10.943], [3.282, 8.175, 10.803], [2.356, 6.155, 12.426], [3.284, 7.019, 8.303], [5.412, 4.876, 8.174], [4.101, 9.115, 14.717], [0.49, 1.699, 9.675], [5.254, 4.294, 12.084], [1.871, 3.975, 6.858], [3.686, 2.684, 14.587], [6.883, 3.196, 5.894], [0.766, 5.812, 12.642], [4.616, 1.473, 14.025], [3.531, 8.483, 6.167], [6.023, 1.211, 14.773], [0.426, 2.668, 5.134], [3.415, 7.349, 12.245], [5.512, 3.273, 8.289], [0.095, 1.511, 8.121], [8.946, 6.664, 9.592], [7.362, 5.744, 11.73], [1.045, 7.882, 9.521], [0.229, 5.798, 11.084], [6.562, 4.777, 5.764], [4.126, 3.401, 17.211], [7.884, 7.949, 14.133], [8.68, 10.086, 9.178], [9.449, 0.382, 8.023], [4.343, 6.039, 6.089], [8.344, 2.953, 5.286], [7.868, 1.049, 11.568], [5.353, 2.823, 9.847], [4.96, 6.865, 12.179], [0.892, 5.282, 6.959], [4.426, 1.811, 6.047], [4.299, 2.592, 7.47], [5.72, 2.302, 5.199], [7.444, 1.842, 22.436], [0.497, 3.229, 18.753], [2.191, 0.699, 22.856], [0.541, 8.512, 18.649], [3.944, 1.849, 22.436], [7.62, 6.651, 17.936], [10.38, 0.87, 16.646], [2.188, 5.953, 22.864], [0.441, 3.102, 20.857], [9.191, 8.392, 22.805], [5.234, 6.325, 16.774], [0.562, 9.548, 16.935], [3.983, 2.211, 18.763], [5.696, 0.699, 22.859], [5.687, 9.22, 19.072], [0.458, 4.381, 13.223], [7.712, 3.859, 16.966], [7.479, 8.46, 18.604], [5.979, 1.912, 18.806], [0.439, 5.628, 21.049], [3.939, 7.103, 22.434], [3.802, 9.07, 18.237], [9.192, 9.76, 21.327], [6.861, 6.981, 15.75], [9.207, 5.419, 17.31], [5.569, 4.595, 19.192], [7.147, 3.472, 18.771], [0.24, 4.058, 16.911], [9.189, 5.951, 22.866], [0.44, 1.845, 22.437], [5.693, 9.764, 21.331], [9.215, 9.319, 19.137], [5.691, 5.955, 22.863], [2.159, 9.652, 19.243], [8.621, 0.751, 15.752], [1.913, 2.09, 17.781], [7.444, 0.377, 21.038], [5.691, 3.141, 22.811], [9.192, 3.137, 22.819], [2.19, 9.766, 21.327], [2.188, 8.394, 22.8], [0.44, 8.354, 20.847], [7.442, 7.1, 22.436], [0.44, 0.381, 21.041], [9.191, 4.51, 21.344], [7.451, 3.1, 20.858], [5.687, 8.395, 22.805], [4.035, 0.503, 17.818], [3.942, 8.355, 20.847], [9.804, 1.688, 18.331], [2.319, 3.214, 16.097], [2.835, 7.237, 18.285], [0.933, 1.89, 15.241], [7.558, 10.025, 14.622], [2.611, 5.174, 16.246], [7.446, 8.349, 20.849], [3.94, 5.627, 21.05], [3.717, 0.113, 14.153], [3.945, 0.381, 21.043], [5.691, 4.515, 21.341], [2.193, 3.14, 22.811], [5.67, 8.822, 14.595], [9.167, 4.334, 19.205], [2.311, 4.278, 19.204], [0.439, 7.102, 22.433], [7.26, 0.036, 12.629], [3.779, 5.512, 17.856], [9.19, 0.694, 22.857], [0.025, 6.838, 17.828], [7.443, 5.627, 21.05], [2.188, 4.513, 21.34], [3.943, 3.102, 20.854], [9.522, 3.612, 14.876], [5.62, 9.336, 11.505], [5.772, 3.858, 15.621], [1.318, 10.222, 13.918], [7.28, 8.951, 16.623], [6.241, 0.658, 17.051], [8.586, 5.963, 15.555], [1.665, 7.213, 16.013], [1.848, 2.5, 12.954], [3.516, 8.825, 16.173], [6.173, 5.657, 14.203], [9.431, 3.775, 11.351]]}, "structure_after_r2SCAN": {"cell_angstrom": [10.5, 10.5, 28.0], "elements": "O O O O O Si Si O Si Si Si Si O O O O O O Si O O O Si O Si Si O Si Si O O O O O O Si O O O O Si O O O O Si Si Si O O O Si Si Si O O O O O O O Si O O O Si O O Si Si O O Hf Hf O Hf Hf O Hf O O O O O Hf O O O O Hf O O Hf Hf Hf Hf Hf O Hf O O Hf Hf O O O O O O O O Hf O O Hf O Hf O O O O O Hf O O Hf O O O O O Hf O O O O Hf O Hf O O O Hf O Na Na Na Na O Na O Na Na O O Na", "tags": "111000101010110100111100010011000101110011101011010100111101110001110000212121122211121111122121111122212111222222222221211111122122211121121222111111111111", "positions_angstrom": [[9.873, 9.856, 10.258], [7.592, 0.49, 10.001], [0.143, 7.061, 13.364], [3.056, 2.138, 5.256], [9.836, 2.84, 7.548], [6.588, 8.017, 8.505], [7.926, 6.933, 10.783], [6.633, 6.939, 7.301], [2.618, 8.204, 9.277], [5.746, 5.693, 6.813], [5.64, 2.804, 11.42], [9.728, 3.36, 5.994], [8.782, 7.92, 11.692], [4.861, 1.64, 12.229], [7.892, 8.933, 8.351], [1.471, 0.421, 11.787], [4.562, 0.267, 6.423], [6.863, 2.815, 7.489], [5.948, 5.593, 12.569], [9.487, 1.478, 11.691], [7.243, 2.553, 11.621], [6.586, 7.558, 10.059], [1.737, 2.535, 6.089], [1.404, 1.349, 7.166], [3.181, 6.99, 6.669], [0.061, 6.573, 9.669], [0.522, 5.616, 8.498], [4.098, 9.515, 7.29], [9.368, 8.097, 13.222], [3.244, 8.181, 13.499], [2.936, 9.624, 8.441], [5.341, 8.984, 8.179], [10.031, 4.957, 6.119], [9.726, 9.593, 13.644], [1.696, 6.51, 6.267], [0.21, 0.631, 10.917], [3.276, 8.148, 10.772], [2.386, 6.062, 12.323], [3.284, 7.019, 8.303], [5.412, 4.876, 8.174], [4.189, 9.06, 14.569], [0.523, 1.672, 9.655], [5.254, 4.222, 12.054], [1.871, 3.975, 6.858], [3.745, 2.642, 14.384], [6.883, 3.196, 5.894], [0.798, 5.754, 12.593], [4.674, 1.411, 13.897], [3.531, 8.483, 6.167], [6.079, 1.19, 14.665], [0.426, 2.668, 5.134], [3.422, 7.275, 12.172], [5.512, 3.273, 8.289], [0.095, 1.511, 8.121], [8.928, 6.63, 9.53], [7.362, 5.694, 11.67], [1.029, 7.877, 9.504], [0.192, 5.776, 11.061], [6.562, 4.777, 5.764], [4.18, 3.431, 16.972], [8.003, 7.956, 14.063], [8.675, 10.091, 9.167], [9.449, 0.382, 8.023], [4.343, 6.039, 6.089], [8.344, 2.953, 5.286], [7.924, 1.058, 11.514], [5.387, 2.796, 9.819], [4.962, 6.796, 12.083], [0.892, 5.282, 6.959], [4.426, 1.811, 6.047], [4.299, 2.592, 7.47], [5.72, 2.302, 5.199], [7.582, 1.85, 22.158], [0.581, 3.219, 18.503], [2.329, 0.707, 22.577], [0.75, 8.407, 18.379], [4.082, 1.857, 22.158], [7.761, 6.64, 17.63], [10.575, 0.832, 16.486], [2.326, 5.96, 22.585], [0.579, 3.11, 20.579], [9.329, 8.4, 22.527], [5.263, 6.524, 16.69], [0.72, 9.49, 16.68], [4.08, 2.223, 18.523], [5.834, 0.706, 22.581], [5.854, 9.258, 18.832], [0.484, 4.322, 13.171], [7.822, 3.782, 16.685], [7.634, 8.437, 18.373], [6.066, 1.95, 18.563], [0.577, 5.635, 20.771], [4.077, 7.11, 22.155], [3.942, 9.056, 18.058], [9.33, 9.768, 21.049], [6.935, 6.952, 15.587], [9.336, 5.387, 16.98], [5.698, 4.616, 18.915], [7.267, 3.485, 18.504], [0.359, 4.005, 16.62], [9.327, 5.958, 22.588], [0.578, 1.853, 22.158], [5.831, 9.771, 21.052], [9.376, 9.257, 18.855], [5.829, 5.962, 22.585], [2.276, 9.677, 18.984], [8.799, 0.801, 15.563], [1.986, 2.066, 17.528], [7.582, 0.385, 20.76], [5.829, 3.148, 22.532], [9.33, 3.145, 22.541], [2.328, 9.774, 21.049], [2.326, 8.401, 22.521], [0.578, 8.361, 20.568], [7.58, 7.107, 22.157], [0.578, 0.388, 20.763], [9.329, 4.517, 21.066], [7.589, 3.108, 20.579], [5.825, 8.403, 22.527], [4.129, 0.488, 17.624], [4.08, 8.362, 20.569], [9.91, 1.673, 18.142], [2.371, 3.242, 15.866], [2.79, 7.269, 18.094], [1.053, 1.823, 15.02], [7.703, 10.032, 14.533], [2.709, 5.219, 15.991], [7.584, 8.357, 20.571], [4.078, 5.634, 20.772], [3.794, 0.044, 13.984], [4.083, 0.388, 20.765], [5.829, 4.522, 21.063], [2.331, 3.148, 22.533], [5.743, 8.772, 14.341], [9.296, 4.362, 18.912], [2.421, 4.283, 18.925], [0.577, 7.109, 22.155], [7.339, 0.012, 12.545], [3.811, 5.544, 17.62], [9.328, 0.702, 22.579], [0.124, 6.814, 17.448], [7.581, 5.634, 20.771], [2.326, 4.521, 21.062], [4.081, 3.11, 20.576], [9.475, 3.277, 14.773], [5.594, 9.303, 11.764], [5.882, 3.687, 15.41], [1.419, 10.163, 13.835], [7.357, 8.991, 16.416], [6.31, 0.577, 16.937], [8.611, 5.859, 15.261], [1.744, 7.24, 15.686], [1.846, 2.433, 12.821], [3.633, 8.82, 16.031], [6.159, 5.616, 14.129], [9.301, 3.841, 11.492]]}, "run_times": ["melt and quench of 2 cells with the learned potential PET-MAD, 64 runs (156 atoms): 2,113 to 5,849 s each on 4 vCPUs (AMD EPYC, Intel Xeon).", "r²SCAN relaxation, 127 runs (156 atoms): 108 to 734 s each on 16 vCPUs (AMD EPYC, Intel Xeon).", "HSE06 single point, 4 runs (156 atoms): 373 to 751 s each on 16 vCPUs (AMD EPYC, Intel Xeon)."]}